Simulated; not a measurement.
{"formula": "Sr2AgFe2N3", "space_group": "C2/c", "property": "Bader charges", "method": {"name": "r²SCAN, with Bader's analysis of the density", "program": "our DFT code", "known_error": "In our tests on over 100 crystals, our DFT code's and VASP's mean charges of an element differed by 0.01 e in the median, and by about 0.3 e at most, in perchlorates, where our DFT code's match a calculation with all the electrons."}, "notes": ["Sites are numbered by element in the order of the structure's list, and are given only where an element's atoms differ by 0.05 e or more.", "A Bader charge is not an oxidation state: in a salt it's usually smaller, and in an alloy it also counts how the atoms share the space.", "Our own script averages the atoms' charges, and gives any maximum of the density on a bond between two like atoms of a non-metal or metalloid to those atoms.", "The remaining notes are on the crystal's structure and ground state.", "r²SCAN can choose the wrong magnetic order, or give one to a crystal that really has none.", "r²SCAN puts the magnetic metals Cr, Fe and Co too low in energy beside many of their compounds, so this crystal's energy above the hull may be too high."], "caution": "The crystal's structure or ground state is in some doubt; see the notes after the results.", "values": {"mean_charges_e": {"Ag": -0.03, "Sr": 1.48, "Fe": 0.81, "N": -1.52}, "charges_of_unlike_sites_e": {"N1": -1.6, "N2": -1.48}, "mean_basin_volumes_Å3": {"Ag": 22.2, "Sr": 17.8, "Fe": 13.0, "N": 14.9}}, "structure": {"cell": {"a": 6.74, "b": 11.357, "c": 6.721, "beta": 90.94}, "sites": [["Ag", "4e", 0, 0.1829, 0.25], ["Sr", "8f", 0.2515, 0.4326, 0.102], ["Fe", "8f", 0.1287, 0.297, 0.6069], ["N", "4e", 0, 0.5868, 0.25], ["N", "8f", 0.15, 0.136, 0.5338]], "relaxed_in": "r²SCAN", "starting_structure": "a calculated one from the Open Quantum Materials Database"}, "ground_state": {"method": "r²SCAN", "program": "our DFT code", "energy_above_hull_meV_per_atom": 18, "magnetic_order": "antiferromagnetic"}, "notes_on_the_results": {"notes": ["The remaining notes are on the crystal's structure and ground state.", "Without a U, the gap in r²SCAN of a compound with moments on an open d shell can be several times too narrow."]}, "run_times": {"this_property": ["Our DFT code, r²SCAN single point with Bader charges (32 atoms, 72 k-points, spin-polarised): 77 s on 16 vCPUs (AMD EPYC)."]}}